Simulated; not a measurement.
{"formula": "CrIrPt2", "space_group": "P4mm", "property": "electric field gradients and quadrupole couplings", "method": {"name": "r²SCAN", "program": "dft", "known_error": "These runs use the DFT code's usual PAW data, as the ground state did."}, "notes": ["The gradients are for atoms at rest. Vzz is the tensor's principal value of largest size. A coupling is the size of eQVzz/h, for the isotope's tabulated quadrupole moment Q (Stone, IAEA, INDC(NDS)-0833, 2021). A site's number counts its element's sites in the structure's order.", "Spin–orbit coupling is left out, which can move the gradients at and beside Ir and Pt. In our tests it moved some heavy elements' by next to nothing, and Bi's in Bi₂Se₃ by over half.", "The gradients are those of the magnetic state, whose order, uneven filling of the orbitals or slight distortion can give a site a gradient or an asymmetry that the structure's symmetry forbids. Where it makes a site's atoms differ, the largest is given. An NQR line leaves out the hyperfine field of that order, which would split it.", "The remaining notes are on the crystal's structure and ground state.", "r²SCAN puts the magnetic metals Cr, Fe and Co too low in energy beside many of their compounds, so one that has been made can seem unstable, most of all where that element is among its competing phases.", "r²SCAN can give a metal moments that are too large, or that the real one lacks, and can choose the wrong order."], "caution": "Some of these results are doubtful; see the notes after them.", "structure": {"cell": {"a": 2.719, "c": 7.795}, "sites": [["Cr", "1a", 0, 0, 0], ["Ir", "1b", 0.5, 0.5, 0.2304], ["Pt", "1a", 0, 0, 0.4893], ["Pt", "1b", 0.5, 0.5, 0.7611]], "relaxed_in": "r²SCAN", "starting_structure": "a calculated one from the Alexandria database"}, "values": {"sites": {"Cr": {"Vzz_1e21_V_per_m2": -1.42, "asymmetry": 0.0, "isotope": "53Cr", "quadrupole_coupling_size_MHz": 5.15, "highest_NQR_line_MHz": 2.58}, "Ir": {"Vzz_1e21_V_per_m2": 1.23, "asymmetry": 0.0, "Vzz_axis": "along c", "isotope": "191Ir", "quadrupole_coupling_size_MHz": 24.2, "highest_NQR_line_MHz": 12.1}, "Pt1": {"Vzz_1e21_V_per_m2": 3.0, "asymmetry": 0.0}, "Pt2": {"Vzz_1e21_V_per_m2": 3.61, "asymmetry": 0.0}}}, "ground_state": {"method": "r²SCAN", "program": "dft", "energy_above_hull_meV_per_atom": 77, "magnetic_order": "antiferromagnetic"}, "notes_on_the_results": {"notes": ["By Löwdin's projections in the DFT code, Ir's d orbitals hold 7.91 electrons, and dxy + dx²−y² − (dxz + dyz)/2 − dz² is −0.04, with z along the axis of Vzz. These counts move charge from anions to cations, so they compare only between sites with like neighbours, and to about 0.03 electron. A positive imbalance makes Vzz more positive, but uneven p orbitals, which aren't counted, often outweigh it.", "The gradient at Pt1 and Pt2 is what is left of large parts that cancel.", "The gradient at Ir is less sure than the known error says.", "At Cr, Pt1 and Pt2, a coarser mesh of k-points may change the gradient by up to a quarter, or by 0.04 × 10²¹ V/m² where it is small.", "We haven't compared a gradient at Pt1 and Pt2 with measurement, so the known error doesn't cover it."]}, "run_times": {"this_property": ["r²SCAN single point with electric field gradients (8 atoms, 3,456 k-points, spin-polarised): 1.7 min on 16 vCPUs (Intel Xeon).", "r²SCAN single point with electric field gradients on a coarser k-mesh as a check (8 atoms, 1,600 k-points, spin-polarised): 3.7 min on 4 vCPUs (Intel Xeon).", "r²SCAN single point (8 atoms, 800 k-points, spin-polarised): 74 s on 4 vCPUs (Intel Xeon).", "Together these used 46 vCPU-minutes."]}}